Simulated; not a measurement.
{"film": "amorphous In–Ga–Zn oxide (In:Ga:Zn = 1:3:6)", "defect": "one added H", "method": "Plane-wave PAW DFT in VASP 6.6.1, with the potentials In_d, Ga_d_GW, Zn, O and H, at 450 eV, in a periodic amorphous cell of about 72 metal atoms, made self-consistent at the one k-point (¼, ¼, ¼). Each run begins with a rough one in PBEsol, which in a charged cell gives a BRMIX warning, as it starts from neutral atoms. Every run is a single point at a structure that r²SCAN relaxed in our DFT code, in a cell that a learned potential had quenched. A defect's structure is a minimum from a search about one site. It needn't be the lowest there, nor its charge the stable one. The cell has one defect for about 100 O, and a uniform background cancels any charge. Its O are matched to the perfect film's by the least movement, which also names any vacant site, and a distance from the defect is from the nearest of that site and its H. r²SCAN and LAK are meta-GGAs, and HSE06 is a screened hybrid. A quadrupole coupling, as NMR sees it, is C_Q = eQV_zz/h, where V_zz is the largest principal value in size of the electric field gradient at the nucleus, with the atoms at rest and no spin. η is that tensor's asymmetry, from 0 to 1, and near 1 the sign of C_Q means little. Q is 2.85783 for ²H, −25.58 for ¹⁷O, 772 for ¹¹⁵In, 107 for ⁷¹Ga and 122 for ⁶⁷Zn, in mb (Pyykkö, Mol. Phys. 116, 1328, 2018), the last good to 8%. The cores are frozen, so their polarisation is left out. The atoms described are any H, any hydroxyl's O, the nearest metal to any H on metal and, where electrons are trapped, the nearby metal or pair of metals whose spheres gain most s electrons in r²SCAN. Beside an H, those must also match the metals that hold the electrons in our DFT code. If that leaves no O or no metal, the most changed one is added, which is that within 4 Å whose 1s level the defect moves most, up or down. In, Ga and Zn count as bonded to O within 2.65, 2.35 and 2.5 Å, and to H within 2.45, 2.2 and 2.25, and H to O within 1.3.", "film's_making": "The film is modelled by 8 cubic, periodic and stoichiometric cells of 154 atoms, with no surface and no hydrogen of their own. A learned potential cooled each from a melt, at 10 K/ps from 1,900 to 700 K, at no pressure. r²SCAN relaxed the cells to zero pressure, though a cube keeps a shear stress of about 1 GPa, and aged them: it put a vacancy (neutral, and +2) or a proton at each O, or a hydride beside each metal atom, relaxed, undid that and relaxed again, and kept any form that was over 0.04 eV lower with no O–O or metal–metal bond. A wider search can still find lower ones. A sputtered or ALD film isn't made so, and its structure may differ.", "known_errors": "Against PySCF's r²SCAN with all electrons in 11 small molecules, the gradients at In, Ga and Zn were on average 10 to 12% too small with the usual potentials, and 2 to 4% with semicore ones, which free the next s and p shells. With either they were about 4% too small at O, and 3% too large at H. In four cells of amorphous InGaZnO₄, semicore potentials raised In's by 10%, Ga's by 9% and Zn's by 4%. No value here is corrected for that. In five defects' cells with the usual potentials, a cutoff of 600 eV or four k-points moved an element's in r²SCAN by under 1% on average. No larger cell was tried, and no second code has repeated a film.", "lab_check": "Against seven measured couplings of Zn, Ga and O in crystalline oxides and hydroxides, r²SCAN's median miss was 20%, which misses our bar of 15%, LAK's 20% and HSE06's 18%. r²SCAN's were 20 to 26% too small at three Ga, 43% at the one Zn, and up to 17% too large at three O. With semicore potentials, which we tried afterwards, its median miss was 18%. We found none at In or H, or in a film.", "series": "Quadrupole couplings: added H atoms in amorphous In–Ga–Zn oxide (In:Ga:Zn = 1:3:6)", "cell": {"name": "cell 6, site 73", "atoms_with_no_defect": "In7 Ga21 Zn42 O84", "side_Å": 12.43, "film's_density_g/cm³": 5.44}, "charge": "+1", "hydrogen_is": "a hydroxyl", "atoms_within_4_Å_of_the_defect_or_described_below,_by_their_numbers_in_this_cell,_xyz_in_Å": "H 154: 0.00 0.00 0.00; O 98: 0.97 -0.13 0.08; O 145: -1.79 -0.50 -0.73; Zn 47: 0.80 -0.93 -1.98; Ga 15: 1.46 -1.67 1.06; Ga 12: -2.41 0.37 0.79; Zn 42: 1.94 1.33 1.24; O 81: -1.72 2.05 0.59; O 100: 0.14 0.74 -2.66; O 72: 0.14 -2.58 -1.31; Ga 10: -1.67 -2.33 -1.15; O 127: 1.33 2.85 0.08; O 106: 0.23 -2.53 1.97; O 136: -2.19 -0.71 2.31; In 0: 1.17 2.49 -1.99; Zn 43: -0.28 3.12 1.33; O 73: 2.69 -0.52 2.05; In 3: -2.06 0.28 -2.78; O 140: 0.96 2.22 2.66; O 115: 2.73 -2.64 0.07; O 74: 2.55 -1.18 -2.63; Zn 57: -2.38 3.00 -1.07", "nuclei": [{"nucleus": "²H of atom 154", "is": "a hydroxyl's H", "neighbours_(and_how_many_O_each_metal_has)": "nearest O at 0.977 and 2.00 Å; its O has Ga at 1.89 Å (4 O), Zn at 2.10 Å (5 O), Zn at 2.21 Å (4 O)", "C_Q_MHz": {"r²SCAN": 0.26, "LAK": 0.26, "HSE06": 0.262}, "η": {"r²SCAN": 0.01, "LAK": 0.01, "HSE06": 0.01}}, {"nucleus": "¹⁷O of atom 98", "is": "a hydroxyl's O", "neighbours_(and_how_many_O_each_metal_has)": "Ga at 1.89 Å (4 O), Zn at 2.10 Å (5 O), Zn at 2.21 Å (4 O); H at 0.977 Å", "from_the_defect_Å": 0.98, "in_the_perfect_film": "Ga at 1.81 Å (4 O), Zn at 1.92 Å (5 O), Zn at 1.94 Å (4 O)", "moved_from_there_Å": 0.14, "in_the_perfect_film_in_r²SCAN": {"C_Q_MHz": 4.04, "η": 0.36}, "C_Q_MHz": {"r²SCAN": -5.78, "LAK": -6.02, "HSE06": -5.83}, "η": {"r²SCAN": 0.35, "LAK": 0.33, "HSE06": 0.36}}, {"nucleus": "⁶⁷Zn of atom 47", "is": "the most changed metal within 4 Å", "neighbours": "O at 1.88, 1.90, 1.92 and 2.21 Å; nearest metal Zn at 2.94 Å", "from_the_defect_Å": 2.33, "in_the_perfect_film": "O at 1.94, 1.95, 1.95 and 1.95 Å; nearest metal Ga at 2.96 Å", "moved_from_there_Å": 0.35, "in_the_perfect_film_in_r²SCAN": {"C_Q_MHz": 14.7, "η": 0.43}, "C_Q_MHz": {"r²SCAN": 37.7, "LAK": 38.5, "HSE06": 38.5}, "η": {"r²SCAN": 0.25, "LAK": 0.25, "HSE06": 0.27}}], "other_atoms_within_4_Å": {"columns": "the atom (and its neighbours), its distance from the defect in Å, C_Q in MHz in the perfect film in r²SCAN, the same here in r²SCAN, LAK and HSE06, and η here in r²SCAN", "rows": ["O 145 (InGa2) 2.00 5.19 4.05 3.78 4.24 0.45", "Ga 15 (4 O) 2.46 -29.7 -26.9 -27.1 -28.4 0.81", "Ga 12 (4 O) 2.56 14.1 -9.2 -9.4 -9.9 0.23", "Zn 42 (5 O) 2.66 -17.8 11.6 11.8 12.0 0.63", "O 81 (GaZn2) 2.74 4.99 5.07 4.78 5.23 0.75", "O 100 (In2Zn2) 2.76 -2.51 -2.72 -2.54 -2.89 0.72", "O 72 (GaZn2) 2.90 4.91 4.60 4.24 4.77 0.36", "Ga 10 (4 O) 3.09 17.6 15.9 15.9 16.6 0.51", "O 127 (In2Zn2) 3.15 2.65 2.28 2.16 2.39 0.35", "O 106 (GaZn2) 3.21 4.36 -4.57 -4.33 -4.78 0.89", "O 136 (Ga2Zn2) 3.26 -4.02 -4.03 -3.77 -4.25 0.34", "In 0 (5 O) 3.40 150 160 158 168 0.70", "Zn 43 (4 O) 3.40 17.7 18.8 19.2 19.3 0.61", "O 73 (Ga2Zn2) 3.42 -3.04 -2.28 -2.18 -2.38 0.39", "In 3 (5 O) 3.47 285 251 248 267 0.27", "O 140 (GaZn3) 3.60 -2.20 -2.18 -2.00 -2.33 0.85", "O 115 (Ga2Zn2) 3.80 -1.68 -2.22 -2.14 -2.35 0.55", "O 74 (Zn4) 3.85 -1.26 -1.08 -1.05 -1.06 0.21", "Zn 57 (4 O) 3.97 22.9 22.6 23.1 22.8 0.51"]}, "run_times": ["r²SCAN ground state, with core levels and field gradients, in VASP, 2 runs (154 to 155 atoms): 434 to 530 s each on 16 vCPUs (AMD EPYC, Intel Xeon).", "LAK ground state, with core levels and field gradients, in VASP (155 atoms): 485 s on 16 vCPUs (Intel Xeon).", "HSE06 ground state, with core levels and field gradients, in VASP (155 atoms): 2,865 s on 16 vCPUs (Intel Xeon)."]}